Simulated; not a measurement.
{"formula": "VFeRu", "space_group": "P-3m1", "property": "Mössbauer parameters", "of": {"nucleus": "99Ru"}, "method": {"name": "r²SCAN", "program": "dft", "known_error": "In our tests its isomer shifts missed 11 measured ones by 0.06 mm/s on average, of a range of 1.9."}, "notes": ["The parameters are for atoms at rest. Velocities are for the γ ray of 89.4 keV. The coupling is eQVzz, for the excited level's tabulated quadrupole moment Q of +231 mb (Stone, IAEA, INDC(NDS)-0833, 2021).", "The hyperfine field rests on the calculated magnetic order, leaves out its orbital and dipolar parts, which can be as large, and isn't given as a value. In our tests on two oxides, with parallel spins, it was 0.9 and 2.9 times the measured one.", "The isomer shift is against Ru metal, from the density at the nucleus by a straight line that is fitted to the measured shifts of 11 sites. Four of those are complex ions, which we calculated in salts of our own choice. We haven't compared this nucleus's calculated couplings with measured ones.", "The gradients are those of the magnetic state, whose order, uneven filling of the orbitals or slight distortion can give a site a gradient or an asymmetry that the structure's symmetry forbids.", "The remaining notes are on the crystal's structure and ground state.", "r²SCAN puts the magnetic metals Cr, Fe and Co too low in energy beside many of their compounds, so one that has been made can seem unstable, most of all where that element is among its competing phases.", "r²SCAN can give a metal moments that are too large, or that the real one lacks, and can choose the wrong order."], "structure": {"cell": {"a": 4.21, "c": 5.065}, "sites": [["V", "2d", "1/3", "2/3", 0.171], ["Fe", "1a", 0, 0, 0], ["Fe", "1b", 0, 0, 0.5], ["Ru", "2d", "1/3", "2/3", 0.679]], "relaxed_in": "r²SCAN", "starting_structure": "a calculated one from the Alexandria database"}, "values": {"sites": {"Ru": {"isomer_shift_mm_per_s": 0.12, "quadrupole_coupling_mm_per_s": 0.19, "Vzz_1e21_V_per_m2": 2.5, "asymmetry": 0, "Vzz_axis": "along c (towards a neighbouring V)", "contact_hyperfine_field_T": null}}}, "ground_state": {"method": "r²SCAN", "program": "dft", "energy_above_hull_meV_per_atom": 30, "magnetic_order": "ferrimagnetic"}, "notes_on_the_results": {"notes": ["At Ru the calculation gives a contact hyperfine field of −14.4 T, counted as positive along the crystal's net spin moment.", "By Löwdin's projections, Ru's d orbitals hold 7.42 electrons, and dxy + dx²−y² − (dxz + dyz)/2 − dz² is +0.05, with z along the axis of Vzz. These counts move charge from anions to cations, so they compare only between sites with like neighbours, and to about 0.03 electron. A positive imbalance makes Vzz more positive, but uneven p orbitals, which aren't counted, often outweigh it."]}, "run_times": {"this_property": ["r²SCAN single point with electric field gradients, 2 runs (6 atoms, spin-polarised): 44 s (2,250 k-points) and 75 s (5,808 k-points) on 16 vCPUs (AMD EPYC).", "r²SCAN single point (6 atoms, 1,152 k-points, spin-polarised): 64 s on 4 vCPUs (AMD EPYC).", "Together these used 36 vCPU-minutes."]}}